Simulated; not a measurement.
{"formula": "Cr2AsTe6", "space_group": "P-31m", "property": "orbital make-up of the electronic states", "method": {"name": "r²SCAN+rVV10, with Löwdin's projections of the states", "program": "our DFT code", "known_error": "In our tests on 61 crystals, our DFT code and VASP agreed within 0.05 eV on a centre and 1 point on a share nine times in ten, but another choice of orbitals often changes a share by 10 to 60% of itself, and typically moves a centre by 0.1 eV, or by 0.3 for an early metal's d and 0.7 for a metal's p."}, "notes": ["Our DFT code projects the states on free atoms' orbitals, made orthogonal by Löwdin's method, and our own script averages over energy, so counts and shares are approximate.", "A shell's centre is the mean energy of the middle 80% of its filled states, over all its element's atoms, and its marks are the means around their 10% and 90% points. Its count includes its share of the bonds, so a formally empty shell has one too.", "Energies are from the Fermi level, and states are counted down to −17 eV. A shell may have gaps between its marks, so its centre is a mean and needn't be a level. Weight in a distant band can pull a mark far out, and the centre too.", "Densities of states are of both spins, and are converged to about 5%, except beside narrow peaks and in dips. Those at the Fermi level are averaged over about 0.1 eV, so beside a steep edge they take in its tail.", "The rest of the states lies in shells that aren't named, such as most elements' outer s, or in no orbital, as between the atoms. Most metals' empty p shells aren't projected on, so their neighbours' counts and shares take in part of that weight.", "These states are calculated without spin–orbit coupling, which would split Te 5p.", "The remaining notes are on the crystal's structure and ground state.", "r²SCAN+rVV10 can give a metal moments that are too large, or that the real one lacks, and can choose the wrong order."], "values": {"filled_shells": {"Cr 3d": {"electrons_per_atom": 4.9, "centre_eV": -2.1, "lower_mark_eV": -4.2, "upper_mark_eV": -1.1}, "As 4s": {"electrons_per_atom": 1.9, "centre_eV": -10.96, "lower_mark_eV": -13.4, "upper_mark_eV": -4.7}, "As 4p": {"electrons_per_atom": 3.1, "centre_eV": -4.04, "lower_mark_eV": -9.4, "upper_mark_eV": -1.2}, "Te 5s": {"electrons_per_atom": 1.9, "centre_eV": -11.15, "lower_mark_eV": -12.6, "upper_mark_eV": -7.3}, "Te 5p": {"electrons_per_atom": 4.2, "centre_eV": -2.83, "lower_mark_eV": -5.3, "upper_mark_eV": -0.7}}, "states_at_the_fermi_level_per_eV_per_atom": 0.38, "mean_states_per_eV_per_atom_in_ranges_from_the_fermi_level": {"−1.5 to 0 eV": 0.69, "−0.3 to 0 eV": 0.45, "0 to 0.3 eV": 0.48, "0 to 1.5 eV": 0.28}, "shares_at_the_fermi_level_percent": {"Te 5p": 77, "Cr 3d": 11, "As 4p": 5, "Te 5s": 2, "As 4s": 1, "the rest": 3}, "states_at_the_fermi_level_per_eV_per_atom_of_its_element": {"Cr 3d": 0.19, "As 4s": 0.034, "As 4p": 0.18, "Te 5s": 0.012, "Te 5p": 0.45}}, "structure": {"cell": {"a": 7.015, "c": 5.568}, "sites": [["Cr", "2c", "1/3", "2/3", 0], ["As", "1a", 0, 0, 0], ["Te", "6k", 0.3522, 0, 0.2651]], "relaxed_in": "r²SCAN+rVV10", "starting_structure": "a calculated one from the Alexandria database"}, "ground_state": {"method": "r²SCAN+rVV10", "program": "our DFT code", "energy_above_hull_meV_per_atom": 32, "magnetic_order": "antiferromagnetic"}, "notes_on_the_results": {"notes": ["Within 1.5 eV of the Fermi level the density of states, per eV and atom and averaged over about 0.1 eV, is highest (1.24) at the lower end of that range. Within 1.5 eV of the Fermi level it is lowest (0.022) at +1.20 eV."]}, "run_times": {"this_property": ["Our DFT code, r²SCAN+rVV10 single point with density of states (18 atoms, 144 k-points, 726-point k-mesh for the density of states, spin-polarised): 68 s on 16 vCPUs (AMD EPYC)."]}}